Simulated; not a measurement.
{"series": "Capture at the (-1/-2) level of defects on a site of Ga in In₀.₅Ga₀.₅As, with In and Ga in alternate (001) planes (the real alloy is mostly random)", "what_changes": "the atom that is put in", "about": "These values are gathered from the members' own records, and the series may have further members that aren't given here. A pair of members is compared in the methods that have both. The methods disagree on it if two put it in opposite orders, each by more than any stated margin, and it's otherwise too close to tell if one is within that margin. Signs are counted likewise. A percentage is null where the mean size is within the margin. Agreement between methods doesn't show that they're right.", "quantities": [{"quantity": "the level above the valence band, in eV", "methods_and_checks": ["DFT, in supercells of 120 to 224 sites, with the screened hybrid HSE06, r²SCAN with 1/ε∞ of exact exchange (DD-r²SCAN), the middle-range hybrid HISS and plain r²SCAN. Each has its own band edges and its own curves, along the line between the two charges' minima. A small v is a vacancy. HSE06's levels passed their lab check, missing 55 measured ones, mostly in Si, Ge and GaN, by 0.13 eV on average (10% of the gap), while HISS's and r²SCAN's failed it. HSE06's differences within a host missed by 0.14 eV, nearly their own mean size, its only three in oxides were about 0.4 eV too shallow, and no gate oxide or silicon nitride was checked."], "members": [{"member": "v_Ga", "note": "Its own record has further notes.", "HSE06": 0.35, "DD-r²SCAN": 0.38, "HISS": 0.55, "r²SCAN": 0.24}, {"member": "Cu_Ga", "note": "It's outside the gap in r²SCAN.", "DD-r²SCAN": 0.53, "HISS": 0.53, "r²SCAN": 0.38}, {"member": "Ag_Ga", "note": "It's outside the gap in r²SCAN.", "DD-r²SCAN": 0.53, "HISS": 0.55}]}, {"quantity": "the mean of the two charges' relaxation energies, in eV", "methods_and_checks": ["DFT, in supercells of 120 to 224 sites, with the screened hybrid HSE06, r²SCAN with 1/ε∞ of exact exchange (DD-r²SCAN), the middle-range hybrid HISS and plain r²SCAN. Each has its own band edges and its own curves, along the line between the two charges' minima. A small v is a vacancy. These missed their lab check: 20 in HSE06, mostly in GaN, were too large by 0.17 eV on average (53% of their mean), as an offset and not a factor, though changes within a host were good to 28%."], "members": [{"member": "v_Ga", "note": "Its own record has further notes. r²SCAN's rests on an extended curve.", "HSE06": 0.18, "DD-r²SCAN": 0.16, "r²SCAN": 0.07}, {"member": "Cu_Ga", "HSE06": 0.09, "DD-r²SCAN": 0.09, "HISS": 0.1, "r²SCAN": 0.07}, {"member": "Ag_Ga", "HSE06": 0.09, "DD-r²SCAN": 0.09, "HISS": 0.1, "r²SCAN": 0.07}], "agreement": {"margin": 0.03, "all methods": {"on_each_member's_sign": {"agree": 3, "disagree": 0}, "on_each_pair's_order": {"agree": 0, "disagree": 0, "too_close_to_tell": 3}}, "DD-r²SCAN against HSE06": {"on_each_member's_sign": {"agree": 3, "disagree": 0}, "on_each_pair's_order": {"agree": 2, "disagree": 0, "too_close_to_tell": 1}, "mean_difference": -0.00667, "mean_absolute_difference_as_percent_of_the_mean_size": 5.6, "mean_absolute_difference_in_changes_between_members_as_percent_of_their_mean_size": 22.2}, "r²SCAN against HSE06": {"on_each_member's_sign": {"agree": 3, "disagree": 0}, "on_each_pair's_order": {"agree": 0, "disagree": 0, "too_close_to_tell": 3}, "mean_difference": -0.05, "mean_absolute_difference_as_percent_of_the_mean_size": 41.7, "mean_absolute_difference_in_changes_between_members_as_percent_of_their_mean_size": 100.0}, "HISS against HSE06": {"on_each_member's_sign": {"agree": 2, "disagree": 0}, "on_each_pair's_order": {"agree": 0, "disagree": 0, "too_close_to_tell": 1}, "mean_difference": 0.01, "mean_absolute_difference_as_percent_of_the_mean_size": 11.1, "mean_absolute_difference_in_changes_between_members_as_percent_of_their_mean_size": null}}}, {"quantity": "the classical barrier to capturing an electron, in eV, where the level is in the gap and the curves give one under 2.5", "methods_and_checks": ["DFT, in supercells of 120 to 224 sites, with the screened hybrid HSE06, r²SCAN with 1/ε∞ of exact exchange (DD-r²SCAN), the middle-range hybrid HISS and plain r²SCAN. Each has its own band edges and its own curves, along the line between the two charges' minima. A small v is a vacancy. These missed their lab check: half of 16 in HSE06 were 0.12 to 2.3 eV where the measured activation energy is under 0.09, so a high one doesn't show that the real capture is slow."], "members": [{"member": "v_Ga", "note": "Its own record has further notes. DD-r²SCAN's rests on an extended curve.", "HSE06": 0.0, "DD-r²SCAN": 0.0, "r²SCAN": 0.0}, {"member": "Cu_Ga", "HSE06": 0.01, "DD-r²SCAN": 0.0}, {"member": "Ag_Ga", "HSE06": 0.01, "DD-r²SCAN": 0.0}]}, {"quantity": "the classical barrier to capturing a hole, in eV, where the level is in the gap and the curves give one under 2.5", "methods_and_checks": ["DFT, in supercells of 120 to 224 sites, with the screened hybrid HSE06, r²SCAN with 1/ε∞ of exact exchange (DD-r²SCAN), the middle-range hybrid HISS and plain r²SCAN. Each has its own band edges and its own curves, along the line between the two charges' minima. A small v is a vacancy. These missed their lab check: half of 16 in HSE06 were 0.12 to 2.3 eV where the measured activation energy is under 0.09, so a high one doesn't show that the real capture is slow."], "members": [{"member": "v_Ga", "note": "Its own record has further notes. HSE06's is 0.0 to 0.2, by where the extension begins. DD-r²SCAN's rests on an extended curve.", "DD-r²SCAN": 0.04}, {"member": "Cu_Ga", "note": "HSE06's, DD-r²SCAN's and HISS's rest on an extended curve."}, {"member": "Ag_Ga", "note": "HSE06's, DD-r²SCAN's and HISS's rest on an extended curve."}]}]}